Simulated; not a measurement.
{"material": "amorphous In₆₀Sn₂₄Si₁₆ oxide", "nominal_atomic_percent": {"In": 22.22, "O": 62.96, "Si": 5.93, "Sn": 8.89}, "how_its_cells_were_made": "The learned potential PET-MAD-S 1.6 cooled 6 melts of about 99 atoms (starting temperature 3400 to 4200 K) at 76 to 250 K/ps, with its pressure corrected to DFT's, to 45% of their starting temperature, and then to 300 K in a few ps. VASP, in r²SCAN+rVV10 without spin, then relaxed each glass's atoms and volume at 0 K. Springs kept the hot anions from pairing. So fast a quench leaves more disorder than a real glass has, and the composition may really crystallise or unmix.", "cell": "Number 3 of 6. One cell's values scatter about the glass's.", "atoms_in_the_cell": {"In": 22, "O": 63, "Si": 6, "Sn": 9}, "structure": {"method": "A learned potential's quench, last relaxed in r²SCAN+rVV10 by our DFT code.", "cubic_cell_side_angstrom": 10.959, "positions_angstrom": {"In": [[9.88, 5.17, 10.12], [8.28, 9.25, 0.93], [5.57, 9.97, 6.14], [2.81, 9.26, 3.38], [6.32, 9.99, 9.46], [10.31, 0.24, 7.81], [6.5, 4.49, 5.34], [0.59, 6.67, 4.41], [2.88, 2.67, 10.77], [0.86, 0.15, 0.85], [2.73, 0.38, 6.02], [0.31, 4.07, 2.32], [5.78, 7.23, 3.01], [5.65, 1.76, 8.01], [6.1, 6.95, 8.09], [3.0, 4.75, 4.77], [9.75, 2.69, 4.82], [8.54, 5.87, 2.43], [0.46, 7.96, 1.5], [4.64, 3.7, 2.28], [7.85, 2.23, 2.16], [4.29, 7.9, 0.18]], "O": [[6.56, 2.73, 4.06], [4.22, 10.19, 10.31], [0.27, 4.98, 5.97], [9.37, 1.62, 8.88], [1.68, 5.2, 3.29], [6.78, 1.6, 9.76], [1.33, 0.63, 7.55], [5.61, 5.19, 9.25], [5.4, 3.46, 6.81], [3.23, 2.8, 3.65], [6.58, 10.34, 0.56], [0.55, 4.4, 0.29], [1.32, 9.63, 10.17], [7.15, 0.29, 5.06], [5.99, 0.67, 2.76], [2.65, 6.89, 5.02], [9.17, 6.71, 8.55], [8.96, 9.42, 4.58], [2.15, 4.7, 9.01], [7.35, 6.05, 4.08], [0.93, 8.53, 3.47], [4.35, 1.9, 1.07], [2.46, 4.13, 6.71], [1.95, 0.46, 4.14], [6.64, 10.92, 7.66], [1.24, 2.0, 1.94], [4.93, 8.57, 7.51], [2.73, 10.55, 1.73], [8.35, 6.02, 0.35], [1.66, 1.2, 10.2], [3.98, 0.38, 7.69], [4.4, 6.06, 7.01], [4.89, 5.1, 3.91], [8.21, 3.8, 9.93], [0.73, 2.79, 4.3], [2.42, 7.23, 1.25], [6.6, 3.8, 1.48], [3.36, 4.43, 0.71], [7.77, 7.91, 2.37], [10.51, 6.32, 2.44], [9.05, 1.05, 3.5], [5.43, 6.25, 1.14], [8.43, 9.14, 9.74], [10.4, 9.03, 8.05], [4.1, 2.72, 9.1], [7.34, 6.03, 6.66], [1.39, 6.65, 7.49], [9.64, 0.74, 5.9], [2.25, 9.13, 7.73], [9.7, 6.92, 5.49], [8.53, 3.8, 5.99], [8.85, 1.65, 0.5], [0.27, 6.92, 10.43], [10.68, 4.58, 8.25], [10.3, 9.71, 1.21], [6.09, 8.34, 4.85], [9.25, 3.79, 2.9], [2.97, 7.17, 9.64], [6.04, 7.93, 9.93], [4.76, 0.9, 5.23], [4.62, 8.86, 2.18], [3.52, 9.44, 5.35], [7.86, 8.54, 7.21]], "Si": [[8.94, 8.34, 8.42], [1.85, 1.93, 3.48], [8.74, 0.02, 4.73], [8.3, 2.11, 9.98], [6.01, 1.22, 4.28], [1.19, 4.97, 7.47]], "Sn": [[9.37, 5.42, 6.83], [4.05, 4.4, 8.07], [4.74, 10.9, 1.29], [1.12, 8.04, 8.97], [2.62, 10.77, 9.04], [6.64, 5.07, 10.91], [2.08, 5.75, 10.86], [3.29, 7.76, 6.66], [7.95, 7.79, 5.23]]}}, "density": {"method": "The volume that VASP's r²SCAN+rVV10 gave after the learned potential's quench.", "known_error": "It was 4% from the measured density (root mean square) in 45 oxide glasses and dense films.", "g_per_cm3": 6.02}, "thermal_conductivity": {"method": "Calculated by the harmonic theory of Allen and Feldman, in r²SCAN+rVV10 without spin, by our plane-wave PAW DFT code. That relaxed the cell's atoms again at its volume, to 0.003 eV/Å, and found its force constants by perturbation theory, at 500 eV and Γ. They were interpolated to 4×4×4 wavevectors, with the long-ranged forces of the Born charges. A mode's diffusivity sums its couplings to the others by the heat flux, and we gave that sum's delta function a Gaussian's standard deviation of 1.1 meV, which is four spacings of the lower half of the modes. The modes have Bose–Einstein statistics, and the structure is frozen at every temperature. Anharmonicity, the long free paths of sound waves, any electrons' heat and a film's interfaces are left out.", "known_error": "It usually reads low, and it failed its check on films. For about 55 bulk oxide glasses at room temperature, it gave a median 0.8 of the measured value, and 0.65 to 1.1 for eight in ten. About a quarter of those were measured as diffusivities, which we multiplied by our own heat capacities. For 19 oxide and nitride films the median was 0.8 too, but that range was 0.5 to 1.6, and it predicted the changes between one laboratory's films no better than assuming none. In–Zn and In–Ga–Zn oxides read 0.45 to 0.75, and no oxide of Hf or Zr could be checked. Other temperatures are nearly unchecked, and the cold values can be much lower still, as Si₃N₄'s was at 100 K.", "at_300_k_w_per_m_k": 0.646, "along_x_y_and_z_at_300_k_w_per_m_k": [0.655, 0.637, 0.646], "by_temperature_w_per_m_k": {"100 K": 0.372, "150 K": 0.48, "200 K": 0.556, "250 K": 0.609, "300 K": 0.646, "400 K": 0.692, "500 K": 0.718, "600 K": 0.734}}, "dielectric_response": {"method": "Perturbation theory in r²SCAN+rVV10 by our DFT code, on a shifted 2×2×2 mesh, with the ions' part from the harmonic modes at Γ. One soft mode can dominate that part in a cell.", "known_error": "These weren't themselves checked against measurements. In 356 oxide cells both constants were a median 2% above those of a method in VASP, whose static constant erred by about 25% against measured oxides. That one was 1.6 to 1.8 times too high for five of nine films with much La or Zr, and only 0.4 to 0.6 of the four highest measured constants, those of Nb₂O₅, SrTa₂O₆, LaLuO₃ and a bismuth borate.", "electronic_dielectric_constant": 3.94, "static_dielectric_constant": 13.7, "mean_born_charges_e": {"In": 3.26, "O": -2.02, "Si": 3.32, "Sn": 3.94}}, "notes_on_the_results": {"remarks": ["1 of the 6 melts showed Bragg peaks at first, and ended amorphous only when cooled again, faster."]}, "run_times": ["r²SCAN+rVV10 relaxation, perturbation theory with a field and Allen–Feldman sums in our DFT code (100 atoms): 727 s on 16 vCPUs (AMD EPYC)."]}